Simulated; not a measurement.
{"material": "amorphous SiO₂/largely crystalline HfO₂ with an oxide layer of 75% P and 25% Ti", "family": "dipole layers between amorphous silica and largely crystalline hafnia", "design": {"dopant": "P", "codopant": "Ti", "share": 25}, "added_cations_1e14_per_cm2": {"P": 5.44, "Ti": 1.81}, "method": "Learned potentials made this structure. NEP89 quenched the two films, and PET-MAD relaxed them, and then, with every mass set to 25 u, melted the middle of the stack at 5000 K, held it at 3200 K for 4.5 ps, cooled it to 1400 K in 9 ps and then to 100 K, and relaxed it. r²SCAN at 500 eV (PAW, Γ point, dipole correction) then relaxed it for up to 12 steps, towards 0.12 eV/Å. Atoms tagged 0 stayed where the potentials put them, and those tagged 2 moved as one body. The undoped stacks' and crystalline oxides' values were calculated beforehand in the DFT code, with the same PAW files. A threshold shift is the vacuum step of a blank, which is the same stack with a layer of HfO₂, less this stack's. Each film's order is measured by the strongest Bragg peak of its outermost 12 cations, which is 1 in a perfect crystal. With only that many atoms, even a glass has a sizeable peak by chance. They are mostly atoms that are held during the melt, so either film can be less ordered nearer the layer. A cell counts only if a chain of bonds to oxygen joins the silica to the hafnia. By our own rule, a bond is within 1.25 times the sum of two covalent radii, or 3.1 Å for Ag, Cd, Hg, Tl, Pb, Bi and Po. This test wasn't applied to the blank's cells, or to those of the check against measurements. In trials with P alone, no chain of bonds joined the silica to the hafnia in 3 of 16 cells. The shift of such a cell is that of two separate faces with the oxide between them, and not of a bonded gate stack.", "check_against_measurements": "This method missed its check: for six elements, differences between mean shifts were 0.32 V off, where 0.25 was allowed and predicting no change gives 0.44. That supports a large change's direction, and not its size. The other quantities are unchecked. No measured shift was compared for P. Measured with Ti alone, in other stacks: about +0.25 V for 1 nm of its oxide (Maeng et al., Applied Physics Letters 96, 082905, 2010).", "limits": "There is no silicon channel, gate metal or fixed charge, and the layer was put at the interface by hand. The potentials have no explicit long-range electrostatics. PET-MAD's energies favour large dipoles more than r²SCAN's do, so it probably exaggerates differences between layers. The slab's free faces can set its gap. The melt's height is fixed by an assumed volume for each oxide, which the added thickness mostly repeats.", "zero_of_the_shifts": "The blank only adds HfO₂ to HfO₂, which should shift nothing, yet its vacuum step lies 0.26 ± 0.05 V from that of the stack with no layer, for an unknown cause. So the zero of these shifts is unsure by about that much, and those from the blank were mostly more negative than the measured ones.", "threshold_shift_of_all_cells_V": {"mean": -0.419, "standard_error": 0.09, "cells": 112, "mean_from_the_stack_with_no_layer": -0.178}, "r2SCAN": {"vacuum_step_hafnia_less_silica_eV": -1.382, "slab_gap_eV": 3.331, "highest_filled_state_shares": {"O": 0.95, "Si": 0.0, "Hf": 0.02, "Ti": 0.0, "P": 0.02}, "lowest_empty_state_shares": {"O": 0.19, "Si": 0.01, "Hf": 0.0, "Ti": 0.79, "P": 0.01}, "threshold_shift_V": 0.366, "largest_force_left_eV_per_angstrom": 0.075, "dopants": {"P": {"effective_coordination_number": 3.96, "oxygen_bond_angstrom": 1.539, "share_of_its_oxygens_on_Si": 0.08, "share_of_its_oxygens_on_Hf": 0.75}, "Ti": {"effective_coordination_number": 4.33, "oxygen_bond_angstrom": 1.845, "share_of_its_oxygens_on_Si": 0.5, "share_of_its_oxygens_on_Hf": 0.0}}, "strongest_Bragg_peak_of_the_outermost": {"Hf": 1.0, "Si": 0.42}, "fewest_bonds_to_cut_to_part_the_films": 5, "Si_O_Si_bridges": 45, "oxygens_on_one_Si": 6, "O_O_bonds": 0}, "structure_from_the_learned_potentials": {"cell_angstrom": [10.5, 10.5, 30.0], "elements": "O Si O O O Si Si Si Si O O Si O O O O Si O O O O O O Si O Si O O O O O Si O O O O Si O O Si O O Si O Si Si O O O Si Si Si Si O Si Si O Si O O O Si Si O O O O O O O O O O Hf O O O Hf Hf Hf O O O Hf O O O O Hf Hf Hf Hf O Hf Hf O O O O O Hf Hf O O O Hf Hf Hf O O O O O O O Hf O O O O O O O Hf O O Hf Hf Hf O O Hf O O O O Hf O O O O O O Hf O Ti P O P O P O Ti O O O O P O P O O O O O O O P O O O", "tags": "100111011111110000011000110101110111101010111000010100011101000001110001222211122121211111112122112221212221222211121112211212122111221122112212111111111111111111111111111", "positions_angstrom": [[6.853, 8.213, 11.581], [4.524, 10.298, 5.891], [1.972, 4.996, 6.437], [3.158, 10.334, 9.934], [1.768, 4.901, 10.62], [3.268, 2.684, 12.283], [3.104, 3.962, 7.008], [9.775, 6.564, 12.184], [5.417, 8.903, 11.312], [10.294, 7.798, 13.034], [9.835, 6.862, 10.602], [0.397, 9.262, 13.091], [4.537, 3.342, 12.996], [7.559, 3.799, 10.948], [4.598, 0.019, 7.529], [3.506, 0.895, 5.228], [0.924, 6.164, 6.903], [7.426, 4.479, 6.285], [9.435, 8.549, 8.601], [0.2, 5.347, 12.652], [8.792, 0.192, 9.888], [1.912, 10.171, 6.833], [0.801, 6.593, 8.472], [9.848, 1.529, 6.236], [8.237, 0.319, 16.845], [6.967, 6.601, 11.693], [3.828, 8.836, 5.667], [1.798, 9.468, 12.27], [4.62, 3.964, 6.34], [1.938, 3.458, 12.807], [4.31, 5.357, 10.634], [0.033, 7.658, 9.394], [3.237, 8.404, 8.186], [5.187, 9.971, 12.497], [5.697, 6.098, 12.588], [2.866, 5.958, 12.768], [1.792, 9.946, 10.683], [7.57, 10.186, 7.485], [6.902, 2.212, 12.885], [2.565, 8.672, 6.712], [9.782, 10.222, 12.416], [9.697, 3.078, 6.642], [8.139, 2.967, 12.224], [4.173, 7.849, 11.47], [4.221, 6.297, 11.937], [2.15, 1.126, 6.111], [9.974, 0.565, 7.549], [9.91, 5.659, 6.519], [6.497, 2.114, 6.872], [3.195, 4.371, 10.037], [7.138, 0.727, 6.301], [9.77, 0.681, 11.095], [8.919, 4.444, 6.99], [8.658, 4.427, 8.609], [4.135, 9.626, 8.814], [7.317, 4.607, 9.543], [5.433, 9.327, 9.735], [1.677, 4.94, 12.249], [6.092, 4.233, 8.487], [3.064, 1.159, 12.755], [2.488, 2.455, 7.007], [8.942, 10.105, 8.367], [6.124, 3.7, 6.943], [1.508, 7.546, 6.229], [8.492, 1.073, 5.456], [7.025, 6.086, 10.143], [0.801, 0.723, 10.556], [1.124, 8.68, 9.963], [3.309, 4.565, 8.473], [6.03, 0.002, 5.355], [0.724, 1.404, 5.379], [3.4, 2.874, 10.656], [3.575, 2.863, 22.954], [5.325, 3.98, 23.235], [0.078, 5.39, 22.753], [5.318, 5.351, 24.704], [1.898, 6.799, 20.572], [6.906, 0.45, 20.54], [6.78, 5.755, 20.653], [7.078, 1.397, 24.345], [7.076, 0.14, 22.763], [7.318, 5.37, 16.585], [1.824, 0.1, 24.717], [5.493, 2.974, 19.153], [7.073, 8.114, 22.946], [7.498, 9.658, 19.052], [1.913, 9.568, 21.091], [6.837, 1.636, 18.935], [2.094, 8.002, 18.864], [3.755, 10.448, 20.643], [0.17, 5.768, 20.734], [10.27, 1.454, 17.174], [3.564, 5.391, 22.753], [8.638, 4.686, 17.898], [8.829, 3.978, 23.238], [8.822, 5.353, 24.705], [3.782, 9.066, 19.012], [5.275, 4.241, 20.999], [8.831, 0.101, 24.715], [5.326, 0.101, 24.718], [5.323, 9.231, 23.245], [3.402, 5.339, 20.458], [3.572, 0.139, 22.761], [5.476, 9.48, 21.109], [0.078, 2.864, 22.956], [3.569, 6.642, 24.339], [1.826, 3.981, 23.242], [0.134, 10.401, 20.557], [0.077, 0.141, 22.757], [0.072, 8.115, 22.949], [5.329, 2.544, 24.764], [1.818, 7.794, 24.768], [9.336, 3.984, 20.97], [5.035, 6.716, 20.375], [5.072, 1.481, 20.662], [3.577, 1.394, 24.345], [9.692, 1.674, 15.107], [8.722, 6.611, 20.969], [8.262, 6.185, 12.545], [1.828, 2.543, 24.772], [5.323, 7.791, 24.767], [1.37, 0.399, 16.446], [0.43, 1.997, 20.546], [7.07, 6.644, 24.334], [8.593, 1.619, 20.886], [7.068, 5.39, 22.749], [5.193, 7.604, 18.384], [8.824, 9.232, 23.241], [0.078, 1.392, 24.345], [9.429, 2.871, 18.736], [5.275, 4.348, 17.629], [8.778, 8.027, 19.456], [7.08, 2.864, 22.951], [8.819, 7.793, 24.766], [9.494, 3.755, 16.229], [1.666, 4.404, 21.146], [1.821, 9.232, 23.242], [3.571, 8.114, 22.954], [10.22, 0.251, 18.672], [2.51, 1.121, 19.522], [1.822, 5.352, 24.715], [8.827, 2.544, 24.772], [8.864, 9.443, 21.083], [0.071, 6.645, 24.338], [4.966, 1.285, 14.751], [4.075, 0.101, 13.786], [2.782, 2.289, 18.54], [5.426, 4.527, 15.145], [9.582, 2.616, 20.284], [8.666, 8.405, 17.398], [5.776, 5.195, 16.466], [7.372, 2.754, 15.416], [5.785, 2.824, 14.245], [3.092, 9.613, 15.083], [5.176, 6.602, 16.615], [9.342, 2.131, 11.578], [3.282, 3.561, 19.35], [1.73, 9.576, 15.808], [0.658, 9.389, 14.689], [7.641, 9.566, 17.43], [0.223, 8.39, 19.554], [6.213, 9.096, 17.108], [1.505, 2.587, 17.764], [3.337, 6.474, 18.569], [1.723, 8.453, 16.844], [9.921, 5.889, 18.773], [4.091, 1.932, 17.839], [8.838, 2.933, 15.046], [7.239, 4.324, 19.309], [8.883, 3.613, 13.625], [7.044, 6.964, 18.981]]}, "structure_after_r2SCAN": {"cell_angstrom": [10.5, 10.5, 30.0], "elements": "O Si O O O Si Si Si Si O O Si O O O O Si O O O O O O Si O Si O O O O O Si O O O O Si O O Si O O Si O Si Si O O O Si Si Si Si O Si Si O Si O O O Si Si O O O O O O O O O O Hf O O O Hf Hf Hf O O O Hf O O O O Hf Hf Hf Hf O Hf Hf O O O O O Hf Hf O O O Hf Hf Hf O O O O O O O Hf O O O O O O O Hf O O Hf Hf Hf O O Hf O O O O Hf O O O O O O Hf O Ti P O P O P O Ti O O O O P O P O O O O O O O P O O O", "tags": "100111011111110000011000110101110111101010111000010100011101000001110001222211122121211111112122112221212221222211121112211212122111221122112212111111111111111111111111111", "positions_angstrom": [[6.965, 8.296, 11.529], [4.524, 10.298, 5.891], [1.972, 4.996, 6.437], [3.188, 10.412, 9.895], [1.808, 5.02, 10.688], [3.365, 2.83, 12.334], [3.104, 3.962, 7.008], [9.867, 6.735, 12.248], [5.542, 9.021, 11.291], [10.193, 8.049, 13.079], [10.0, 6.975, 10.665], [0.378, 9.482, 13.035], [4.636, 3.492, 13.049], [7.416, 3.891, 10.902], [4.598, 0.019, 7.529], [3.506, 0.895, 5.228], [0.924, 6.164, 6.903], [7.426, 4.479, 6.285], [9.435, 8.549, 8.601], [0.374, 5.623, 12.81], [8.778, 0.209, 9.868], [1.912, 10.171, 6.833], [0.801, 6.593, 8.472], [9.848, 1.529, 6.236], [8.492, 0.813, 16.454], [7.076, 6.685, 11.61], [3.828, 8.836, 5.667], [1.743, 9.588, 12.153], [4.62, 3.964, 6.34], [2.023, 3.587, 12.868], [4.302, 5.623, 10.531], [0.086, 7.713, 9.373], [3.237, 8.404, 8.186], [5.433, 10.224, 12.354], [5.815, 6.14, 12.481], [3.019, 6.047, 12.798], [1.78, 10.061, 10.581], [7.57, 10.186, 7.485], [6.99, 2.318, 12.893], [2.565, 8.672, 6.712], [9.784, 10.473, 12.382], [9.697, 3.078, 6.642], [8.134, 3.082, 12.094], [4.284, 8.032, 11.632], [4.322, 6.439, 11.925], [2.15, 1.126, 6.111], [9.974, 0.565, 7.549], [9.91, 5.659, 6.519], [6.497, 2.114, 6.872], [3.228, 4.525, 10.05], [7.138, 0.727, 6.301], [9.774, 0.821, 10.996], [8.919, 4.444, 6.99], [8.658, 4.427, 8.609], [4.135, 9.626, 8.814], [7.307, 4.681, 9.494], [5.451, 9.314, 9.693], [1.781, 5.083, 12.321], [6.092, 4.233, 8.487], [3.208, 1.278, 12.742], [2.488, 2.455, 7.007], [8.942, 10.105, 8.367], [6.124, 3.7, 6.943], [1.508, 7.546, 6.229], [8.492, 1.073, 5.456], [7.129, 6.194, 10.048], [0.796, 0.841, 10.431], [1.166, 8.802, 9.808], [3.309, 4.565, 8.473], [6.03, 0.002, 5.355], [0.724, 1.404, 5.379], [3.508, 3.064, 10.718], [3.87, 3.422, 22.526], [5.62, 4.539, 22.807], [0.373, 5.949, 22.325], [5.613, 5.91, 24.276], [2.253, 7.372, 20.316], [7.268, 0.977, 20.128], [7.067, 6.298, 20.229], [7.373, 1.956, 23.917], [7.371, 0.699, 22.335], [7.561, 5.799, 16.23], [2.119, 0.659, 24.289], [5.849, 3.534, 18.81], [7.367, 8.673, 22.518], [7.736, 10.17, 18.624], [2.222, 10.136, 20.575], [7.222, 2.214, 18.573], [2.399, 8.641, 18.707], [4.096, 11.042, 20.204], [0.467, 6.389, 20.318], [10.698, 1.967, 16.779], [3.858, 5.95, 22.325], [8.957, 5.159, 17.506], [9.124, 4.537, 22.81], [9.117, 5.912, 24.277], [4.162, 9.624, 18.631], [5.58, 4.792, 20.599], [9.125, 0.66, 24.287], [5.62, 0.66, 24.29], [5.618, 9.79, 22.817], [3.701, 5.89, 20.034], [3.867, 0.698, 22.333], [5.787, 10.056, 20.703], [0.372, 3.422, 22.528], [3.864, 7.201, 23.911], [2.121, 4.54, 22.814], [0.358, 10.934, 20.159], [0.372, 0.7, 22.329], [0.366, 8.674, 22.521], [5.624, 3.102, 24.336], [2.113, 8.353, 24.34], [9.708, 4.493, 20.552], [5.318, 7.268, 19.988], [5.421, 2.053, 20.256], [3.872, 1.953, 23.917], [9.96, 2.055, 14.794], [8.979, 7.138, 20.549], [8.355, 6.268, 12.48], [2.123, 3.102, 24.344], [5.618, 8.35, 24.339], [1.766, 0.894, 16.01], [0.87, 2.511, 20.11], [7.365, 7.203, 23.906], [9.065, 2.073, 20.451], [7.363, 5.948, 22.321], [5.44, 8.089, 17.955], [9.118, 9.79, 22.813], [0.372, 1.951, 23.917], [9.848, 3.378, 18.333], [5.533, 5.23, 17.591], [9.02, 8.545, 19.019], [7.374, 3.423, 22.523], [9.114, 8.352, 24.338], [9.784, 4.176, 15.84], [1.946, 4.982, 20.704], [2.116, 9.79, 22.814], [3.866, 8.673, 22.526], [10.602, 0.699, 18.241], [2.973, 1.631, 18.901], [2.117, 5.91, 24.287], [9.122, 3.103, 24.344], [9.075, 9.993, 20.66], [0.366, 7.204, 23.91], [5.161, 1.435, 14.744], [4.337, 0.267, 13.698], [3.187, 2.886, 18.032], [5.555, 4.758, 15.116], [10.018, 3.142, 19.879], [8.926, 8.906, 16.986], [6.007, 5.712, 16.207], [7.621, 3.123, 15.292], [5.922, 3.01, 14.261], [3.241, 9.712, 14.825], [5.453, 7.14, 16.11], [9.311, 2.299, 11.347], [3.578, 4.08, 18.971], [1.92, 9.946, 15.582], [0.741, 9.702, 14.6], [7.889, 10.066, 17.001], [0.455, 8.799, 19.339], [6.472, 9.583, 16.669], [1.904, 3.153, 17.249], [3.558, 7.086, 18.211], [1.828, 8.986, 16.749], [10.207, 6.387, 18.361], [4.526, 2.692, 17.305], [9.047, 3.274, 14.783], [7.623, 4.821, 18.956], [8.963, 3.859, 13.338], [7.304, 7.476, 18.555]]}, "notes_on_the_results": {"note": "This is one small cell. Its step scatters from cell to cell by 0.6 to 1.2 V, depending on the layer, so only the mean of many is a prediction. A state's shares are as the DFT code divides it among the atoms, and another division would give other shares. In 32 of the 112 cells in the mean, cutting 3 bonds or fewer would part the two films. The other 80 have a mean shift of −0.44 ± 0.11 V."}, "run_times": ["melt and quench of 2 cells with the learned potential PET-MAD, 64 runs (171 atoms): 2,286 to 6,537 s each on 4 vCPUs (AMD EPYC, Intel Xeon).", "r²SCAN relaxation, 127 runs (171 atoms): 95 to 1,172 s each on 16 vCPUs (AMD EPYC, Intel Xeon).", "HSE06 single point, 3 runs (171 atoms): 509 to 821 s each on 16 vCPUs (AMD EPYC, Intel Xeon)."]}